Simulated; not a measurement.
{"fragment": "CCH2CHC", "formula": "C4H3", "covered_by": "CN*, 2 in the cell, or 2.0 a nm²", "face": "Ru(0001)", "about": "Part of a network of reactions for the thermal atomic layer deposition of Ru on itself. The slab was cut from the crystal at rev-vdW-DF2's lattice (a = 2.711, c = 4.276 Å), and is 6.4 Å thick, with its lowest 50% of atoms held. In rev-vdW-DF2's tests of this slab with Cl, CO and an adatom, a finer k-mesh than the energies' moved an energy of adsorption by up to 0.01 eV (0.5%), a wider cell (where the site was the same) by 0.01 eV (0.6%), and more held layers by 0.07 eV (3.3%), where the percentages are of those energies' mean size.", "method": "Plane-wave PAW DFT in our DFT code. rev-vdW-DF2 made the structures and vibrations, from starts that learned potentials proposed, and r²SCAN+rVV10, optB88-vdW and RPBE are single points on those structures. optB88-vdW is close kin to rev-vdW-DF2, so their agreement shows little. RPBE has no dispersion, so it binds large fragments too weakly, to the slab and to each other. A star marks what is adsorbed. Energies are electronic, with no zero-point energy unless they say so. PET-MAD ran with D3 dispersion. The slab is Ru64, with its lowest 32 atoms held, in a cell of 1.02 nm² by 22.5 Å, with a dipole correction. Its k-mesh is 2×2 shifted for structures and 3×3 shifted for energies, which are extrapolated from a Gaussian smearing of 0.2 eV. Each energy had a search for lower electronic states. rev-vdW-DF2's also tested for a magnet, and the other methods have spin only where it found one. In a bond or a structure the slab's atoms are marked (s) and the layer's (l), and z is from the slab's highest atom under the layer alone. Atoms count as bonded within 1.22 times the sum of their covalent radii plus 0.1 Å, and hollows of different stacking aren't told apart. Wavenumbers are with the slab held still, so by the reduced mass the stretch of a bond to one of its atoms is too low, by up to about half where that atom is much the lighter. The layer is held still too, so the stretch of a heavy atom's bond to one of its light atoms can be several times too low. The layer's copies are spectators, and whatever the equation names is added to them. Every structure has that same count, which stay whole on the slab but are arranged anew, and its energy is taken against the layer alone, as its own search arranged it, which needn't be the lowest way. What is added can squeeze the spectators into the rest of a small cell, which can cost more than on a wide face at this coverage. Only a metal atom that is added, bare or in a complex, may bond to spectators, and not if one of its ligands is their like. Any other bond to one counts as another species, and so as another step. Whether such a layer would form, or last at a process's temperature, isn't tested here.", "the_layer_alone_in_rev-vdW-DF2": {"copies_by_their_bonds": {"C to 3 Ru; N to 2 Ru": 2}}, "known_errors": ["Against 9 binding energies of H, O and small molecules on Ru, Rh and Ir, derived from measurements, the mean absolute error was 0.33 eV (29% of the mean size) in rev-vdW-DF2, 0.49 (43%) in r²SCAN+rVV10, 0.33 (29%) in optB88-vdW and 0.29 (25%) in RPBE. In rev-vdW-DF2, all of them were too strong. RPBE's error is mostly that of NH₃ and two alkanes, which it binds too weakly or not at all. In rev-vdW-DF2, 7 differences between them of over 0.2 eV (0.61 on average) were 25% off, and 100% had the right sign. So rev-vdW-DF2 missed our pass mark (0.2 eV and 25%, with differences under 50% off and 85% right in sign). Trends between faces are barely tested. No measured case had a halogen, a precursor or a large ligand, or was on Mo or a compound.", "That check is of clean faces. Among spectators only two values were checked, water's binding among O on Ru and CO's barrier to burning among O on Rh (with 0.44 of a layer, against the measured 0.5), and the mean absolute error was 0.18 eV (20% of the mean size) in rev-vdW-DF2, 0.33 (37%) in r²SCAN+rVV10, 0.18 (21%) in optB88-vdW and 0.27 (30%) in RPBE. These are too few for a pass.", "A lower arrangement may exist. A fragment that is no step's reactant has seldom had such a start.", "Of 161 random states and tops on covered faces, a search twice as long from another seed found one lower by over 0.1 eV for 29 (18%), by 1.12 eV at most, and only a higher one for 25. It found one for 1 of the 2 that had none.", "In 14 random cases with no spin in the narrower cells, VASP's r²SCAN+rVV10 gave the saddles' heights over their two ends within 0.008 eV of this program's on average (1.0% of their mean size), and 0.04 eV at worst."], "search": "The learned potential PET-MAD relaxed 72 starts, and then 32 changes to the lowest. Some were set aside, as it broke up (6 starts); it bonded to a spectator (4 starts). Another learned potential relaxed the lowest again. DFT relaxed 5 of the proposed structures.", "reaction": "4 CH4(g) → CCH2CHC* + 6.5 H2(g)", "its_energy_eV": {"covered": {"rev-vdW-DF2": 3.22, "r²SCAN+rVV10": 3.63, "optB88-vdW": 3.36, "RPBE": 4.71, "range": "1.49 eV, 40% of their mean size (0.41 eV without RPBE)", "signs": "agree"}, "clean": {"rev-vdW-DF2": 3.17, "r²SCAN+rVV10": 3.55, "optB88-vdW": 3.32, "RPBE": 4.62}}, "rise_from_the_clean_face_eV": {"rev-vdW-DF2": 0.05, "r²SCAN+rVV10": 0.08, "optB88-vdW": 0.04, "RPBE": 0.09, "range": "0.05 eV, of values near zero (0.04 eV without RPBE)", "signs": "agree"}, "in_rev-vdW-DF2": {"bonded": "C to 3 Ru (×2); C to 1 Ru", "bonded_on_the_clean_face": "C to 3 Ru (×2); C to 1 Ru", "bonds_to_the_slab_Å": {"C1–Ru(s)": [2.0, 2.02, 2.11], "C2–Ru(s)": [2.25], "C7–Ru(s)": [1.98, 1.99, 2.1]}, "own_bonds_Å": {"C1–C2": 1.41, "C2–H3": 1.1, "C2–C4": 1.53, "C4–H5": 1.1, "C4–H6": 1.1, "C4–C7": 1.51}, "bader_charge_e": -0.82, "bader_charges_e": {"C1": -0.48, "C2": -0.09, "H3": 0.09, "C4": 0.06, "H5": 0.04, "H6": 0.05, "C7": -0.5}, "work_function_eV": {"the_layer_alone": 5.67, "with_it": 5.18}, "wavenumbers_cm-1": "162 252 298 392 400 447 490 516 573 791 870 935 1048 1092 1180 1188 1319 1391 2924 2977 3029", "to_the_nearest_spectators_Å": ["H3–N(l) 2.85", "C1–N(l) 3.83"], "structure_Å": "C1 0.00 0.00 1.27; C2 1.00 -0.43 2.17; H3 1.63 0.32 2.68; C4 1.16 -1.89 2.58; H5 0.27 -2.32 3.07; H6 2.02 -2.02 3.25; C7 1.43 -2.47 1.21; Ru(s) -1.33 -0.82 0.02; Ru(s) 1.49 -0.76 0.00; Ru(s) 0.10 1.57 0.01; Ru(s) 0.03 -3.20 0.00; Ru(s) 2.84 -3.16 0.01; N(l) 4.12 1.42 1.85; N(l) 0.13 3.78 1.86"}, "run_times": ["a search for a fragment's layers with the learned potential PET-MAD (92 atoms): 2,597 s on 16 vCPUs (AMD EPYC).", "anneals by molecular dynamics, and relaxations with a learned potential, and not DFT (68 atoms): 94 s on one shared H100.", "relaxations with a learned potential, and not DFT, 2 runs (68 to 75 atoms): 1 s each on one shared H100.", "rev-vdW-DF2 relaxation of a slab in our DFT code, 9 runs (68 to 75 atoms): 43 to 166 s each on 16 vCPUs (AMD EPYC, Intel Xeon).", "rev-vdW-DF2 single point on a slab in our DFT code, with a search for lower electronic states, 3 runs (68 to 75 atoms): 35 to 314 s each on 16 vCPUs (AMD EPYC, Intel Xeon).", "a search for a fragment's poses with the learned potential PET-MAD (71 atoms): 493 s on 16 vCPUs (Intel Xeon).", "a search for a fragment's poses among spectators with the learned potential PET-MAD (75 atoms): 348 s on 16 vCPUs (Intel Xeon).", "r²SCAN+rVV10 single point on a slab in our DFT code, with a search for lower electronic states, 2 runs (68 to 75 atoms): 127 to 169 s each on 16 vCPUs (AMD EPYC).", "optB88-vdW single point on a slab in our DFT code, with a search for lower electronic states, 2 runs (68 to 75 atoms): 57 to 64 s each on 16 vCPUs (AMD EPYC, Intel Xeon).", "RPBE single point on a slab in our DFT code, with a search for lower electronic states, 2 runs (68 to 75 atoms): 33 to 71 s each on 16 vCPUs (AMD EPYC, Intel Xeon).", "rev-vdW-DF2 force constants of an adsorbate by finite differences in our DFT code, 2 runs (75 atoms): 409 to 525 s each on 16 vCPUs (Intel Xeon)."]}